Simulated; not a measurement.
{"formula": "Sn3Bi2", "space_group": "Immm", "property": "optical response and colour of a metal", "method": {"name": "r²SCAN+rVV10", "program": "dft", "known_error": "In our tests on 21 metals, its reflectance near 633 nm missed the measured one by 4 percentage points in the median, but by 19 to 28 in copper, TiN and AuAl₂, and in an earlier test by 38 in VN."}, "notes": ["The spectrum is that of independent particles, without local fields or spin–orbit coupling. The free electrons' damping isn't calculated, but taken as 0.1 eV. The transitions between bands are smeared by 0.1 eV, and their lifetimes, which would smooth peaks and dips, are left out.", "A reflectance is a flat surface's at normal incidence, and the colour is that of its mirror reflection in daylight. They and ε are means over polarisations. The film is free-standing and has that mean ε, and the sunlight is AM1.5G. The sphere is far smaller than the wavelength, and a value for a range is a mean over photon energy.", "The lowest plasmon is taken as the first energy at which ε₁ rises through zero with an ε₂ under 2, or under 5 if that zero is sharp. The strongest peak of energy loss can lie far higher. Over 8 eV ε₁ often grazes zero, so the plasmon can be many eV wide, and another zero could have counted. Its energy hasn't been tested against measurement."], "caution": "The crystal's structure or ground state is in some doubt; see the notes after the results.", "values": {"unscreened_plasma_energy_of_free_electrons_eV": 7.13, "least_unscreened_plasma_energy_over_polarisations_eV": 5.73, "polarisation_of_plasmon_and_onset": "along a", "lowest_plasmon_eV": 13.98, "interband_onset_eV": null, "reflectance_percent": {"450 nm": 81, "550 nm": 80, "633 nm": 79, "650 nm": 80}, "permittivity_at_633_nm": {"ε1": -31, "ε2": 33}, "interband_ε2": {"0.5 eV": 108, "0.75 eV": 82, "1 eV": 70, "1.25 eV": 59, "1.5 eV": 55, "2 eV": 31, "3 eV": 11, "5 eV": 2.8}, "plasmonic_quality_−ε1/ε2_at_633_nm": 0.93, "colour_CIELAB": {"L*": 92, "a*": -1, "b*": -1, "C*": 1}, "sunlight_absorbed_by_an_opaque_piece_percent": 20, "daylight_through_a_10_nm_film_percent": 10, "width_of_hyperbolic_range_eV": 0.0, "absorption_of_a_small_sphere_in_water_um2_per_um3": {"400 to 700 nm": 6.2, "700 to 1350 nm": 1.9}, "mean_interband_ε2_from_800_to_2500_nm": 72}, "structure": {"cell": {"a": 4.103, "b": 8.358, "c": 8.597}, "sites": [["Sn", "2a", 0, 0, 0], ["Sn", "4h", 0, 0.219, 0.5], ["Bi", "4j", 0.5, 0, 0.2897]], "relaxed_in": "r²SCAN+rVV10", "starting_structure": "a calculated one from the Alexandria database"}, "ground_state": {"method": "r²SCAN+rVV10", "program": "dft", "energy_above_hull_meV_per_atom": 144, "magnetic_order": "none"}, "notes_on_the_results": {"notes": ["The free electrons' plasma energy is 7.13 eV (8.3 along a, 5.7 along b and 7.1 along c). The plasmon is given for light polarised along a, where the crystal conducts best. With the transitions between bands, the lowest plasmon lies at 13.98 eV, where that polarisation's ε₁ rises through zero and ε₂, with the free electrons' part, is 0.31.", "For light polarised along a, the ε₂ of the transitions between bands is already over 1 at 0.3 eV, the lowest energy that is looked at, so no onset is given. A clear window, in which it stays under 1 just above the plasmon, is looked for only where the plasmon lies under 5 eV.", "At 633 nm, depending on the polarisation, it reflects 80% along a, 75% along b and 83% along c, a contrast of 8 points.", "The absorption of a small sphere of it in water has no strong, clear peak between 0.5 and 5 eV, but rises to 91 μm² per μm³ by 5 eV. The sphere's plasmon needs ε₁ near −3.5 and a small ε₂.", "The remaining notes are on the crystal's structure and ground state.", "The crystal's relaxation moved far from the starting structure.", "The crystal's relaxation began in space group C2/m with 5 atoms in the primitive cell, and ended within 0.03 Å of the higher symmetry of space group Immm."]}, "run_times": {"this_property": ["r²SCAN+rVV10 single point with independent-particle optics (5 atoms, 432 k-points, 216-point k-mesh for the optics, 78 bands, k·p interpolation between the k-points): 1.7 min on 4 vCPUs (Intel Xeon)."]}}